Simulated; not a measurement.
{"formula": "Sr3In(BO3)3", "space_group": "R-3", "property": "electric field gradients and quadrupole couplings", "method": {"name": "r²SCAN", "program": "dft", "known_error": "In our tests on 74 crystals, 83 quadrupole couplings of various elements lay typically 10% from the measured ones, and within 25% four times in five, though small ones can be far off."}, "notes": ["The gradients are for atoms at rest. Vzz is the tensor's principal value of largest size. A coupling is the size of eQVzz/h, for the isotope's tabulated quadrupole moment Q (Stone, IAEA, INDC(NDS)-0833, 2021). A site's number counts its element's sites in the structure's order.", "Spin–orbit coupling is left out, which can move the gradients at and beside In. In our tests it moved some heavy elements' by next to nothing, and Bi's in Bi₂Se₃ by over half.", "The remaining notes are on the crystal's structure and ground state.", "The gap in r²SCAN is typically 20 to 30% too narrow, by our tests."], "caution": "Some of these results are doubtful; see the notes after them.", "structure": {"cell": {"a": 12.188, "c": 9.196}, "sites": [["Sr", "18f", 0.0397, 0.4695, 0.3071], ["In", "3a", 0, 0, 0], ["In", "3b", 0, 0, 0.5], ["B", "18f", 0.0565, 0.1944, 0.2348], ["O", "18f", 0.0053, 0.2633, 0.1826], ["O", "18f", 0.0327, 0.8769, 0.1457], ["O", "18f", 0.0519, 0.1711, 0.383]], "relaxed_in": "r²SCAN", "starting_structure": "a calculated one from the Materials Cloud three-dimensional crystals database, as copied in the data set Massive Atomic Diversity"}, "values": {"sites": {"Sr": {"Vzz_1e21_V_per_m2": 4.24, "asymmetry": 0.9, "isotope": "87Sr", "quadrupole_coupling_size_MHz": 31.3, "highest_NQR_line_MHz": 4.86}, "In1": {"Vzz_1e21_V_per_m2": -3.44, "asymmetry": 0.0, "Vzz_axis": "along c", "isotope": "115In", "quadrupole_coupling_size_MHz": 64.1, "highest_NQR_line_MHz": 10.7}, "In2": {"Vzz_1e21_V_per_m2": 3.62, "asymmetry": 0.0, "Vzz_axis": "along c", "isotope": "115In", "quadrupole_coupling_size_MHz": 67.6, "highest_NQR_line_MHz": 11.3}, "B": {"Vzz_1e21_V_per_m2": 2.72, "asymmetry": 0.19, "isotope": "11B", "quadrupole_coupling_size_MHz": 2.67, "highest_NQR_line_MHz": 1.34}, "O1": {"Vzz_1e21_V_per_m2": -6.14, "asymmetry": 0.44, "isotope": "17O", "quadrupole_coupling_size_MHz": 3.8, "highest_NQR_line_MHz": 1.1}, "O2": {"Vzz_1e21_V_per_m2": -7.52, "asymmetry": 0.68, "isotope": "17O", "quadrupole_coupling_size_MHz": 4.66, "highest_NQR_line_MHz": 1.3}, "O3": {"Vzz_1e21_V_per_m2": -6.29, "asymmetry": 0.88, "isotope": "17O", "quadrupole_coupling_size_MHz": 3.89, "highest_NQR_line_MHz": 1.05}}}, "ground_state": {"method": "r²SCAN", "program": "dft", "energy_above_hull_meV_per_atom": 0, "magnetic_order": "none"}, "notes_on_the_results": {"notes": ["By Löwdin's projections, In1's p orbital along the axis of Vzz holds 0.36 electrons, and the two across it 0.36 each on average; In2's p orbital along the axis of Vzz holds 0.35 electrons, and the two across it 0.41 each on average. These counts move charge from anions to cations, so they compare only between sites with like neighbours, and to about 0.03 electron. So small an imbalance says little about the gradient.", "Where the asymmetry is near 1, Vzz's sign and axis say little."]}, "run_times": {"this_property": ["r²SCAN single point with electric field gradients (32 atoms, 100 k-points): 9 s on 16 vCPUs (AMD EPYC).", "r²SCAN single point (32 atoms, 100 k-points): 9 s on 16 vCPUs (AMD EPYC).", "Together these used 4.8 vCPU-minutes."]}}